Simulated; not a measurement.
{"material": "amorphous SiO₂/largely crystalline HfO₂ with an oxide layer of 50% Ba and 50% In", "family": "dipole layers between amorphous silica and largely crystalline hafnia", "design": {"dopant": "In", "codopant": "Ba", "share": 50}, "added_cations_1e14_per_cm2": {"Ba": 3.63, "In": 3.63}, "method": "Learned potentials made this structure. NEP89 quenched the two films, and PET-MAD relaxed them, and then, with every mass set to 25 u, melted the middle of the stack at 5000 K, held it at 3200 K for 4.5 ps, cooled it to 1400 K in 9 ps and then to 100 K, and relaxed it. r²SCAN at 500 eV (PAW, Γ point, dipole correction) then relaxed it for up to 12 steps, towards 0.12 eV/Å. Atoms tagged 0 stayed where the potentials put them, and those tagged 2 moved as one body. The undoped stacks' and crystalline oxides' values were calculated beforehand in the DFT code, with the same PAW files. A threshold shift is the vacuum step of a blank, which is the same stack with a layer of HfO₂, less this stack's.", "check_against_measurements": "This method missed its check: for six elements, differences between mean shifts were 0.32 V off, where 0.25 was allowed and predicting no change gives 0.44. That supports a large change's direction, and not its size. The other quantities are unchecked. No measured shift was compared for Ba. No measured shift was compared for In.", "limits": "There is no silicon channel, gate metal or fixed charge, and the layer was put at the interface by hand. The potentials have no explicit long-range electrostatics. PET-MAD's energies favour large dipoles more than r²SCAN's do, so it probably exaggerates differences between layers. The slab's free faces can set its gap. The melt's height is fixed by an assumed volume for each oxide, which the added thickness mostly repeats.", "note": "This is one small glass. Its step scatters from glass to glass by 0.6 to 1.2 V, depending on the layer, so only the mean of many is a prediction. A state's shares are as the DFT code divides it among the atoms, and another division would give other shares.", "zero_of_the_shifts": "The blank only adds HfO₂ to HfO₂, which should shift nothing, yet its vacuum step lies 0.26 ± 0.05 V from that of the stack with no layer, for an unknown cause. So the zero of these shifts is unsure by about that much, and those from the blank were mostly more negative than the measured ones.", "threshold_shift_of_all_cells_V": {"mean": -0.942, "standard_error": 0.076, "cells": 127, "mean_from_the_stack_with_no_layer": -0.672}, "r2SCAN": {"vacuum_step_hafnia_less_silica_eV": -1.73, "slab_gap_eV": 3.394, "highest_filled_state_shares": {"O": 0.93, "Si": 0.0, "Hf": 0.01, "In": 0.02, "Ba": 0.04}, "lowest_empty_state_shares": {"O": 0.57, "Si": 0.03, "Hf": 0.03, "In": 0.25, "Ba": 0.12}, "threshold_shift_V": 0.269, "largest_force_left_eV_per_angstrom": 0.102, "dopants": {"Ba": {"effective_coordination_number": 5.33, "oxygen_bond_angstrom": 2.705, "share_of_its_oxygens_on_Si": 0.47, "share_of_its_oxygens_on_Hf": 0.42}, "In": {"effective_coordination_number": 4.28, "oxygen_bond_angstrom": 2.108, "share_of_its_oxygens_on_Si": 0.47, "share_of_its_oxygens_on_Hf": 0.4}}, "Si_O_Si_bridges": 44, "oxygens_on_one_Si": 9, "O_O_bonds": 0}, "structure_from_the_learned_potentials": {"cell_angstrom": [10.5, 10.5, 30.0], "elements": "O Si O O O O O O O O O O O Si Si Si O O Si Si O O O O Si Si O Si Si O Si O Si O O O O Si O Si Si O O O Si O O O O O Si O O O O O O O Si O Si O Si O O Si Si Si Si O O O Hf O O Hf Hf O O O O O O O O O O O O Hf O O O Hf O Hf O O O O O O Hf O Hf O O Hf Hf Hf O O Hf O O O Hf Hf O O O O Hf O Hf Hf O Hf O Hf O Hf O O Hf Hf O O O Hf O O O Hf In Ba O Ba Ba In O O O In In O O Ba O O O O", "tags": "011001110001000011001101111100011001001110000010100101100001111000110011111211222221112122211112112122211122112122221122112121221122211222111212111111111111111111", "positions_angstrom": [[9.02, 7.674, 6.365], [8.741, 10.463, 17.398], [4.058, 8.252, 10.1], [6.569, 7.898, 8.975], [5.704, 0.952, 8.017], [10.106, 10.468, 12.614], [2.308, 6.343, 18.726], [2.712, 1.358, 10.412], [7.184, 9.766, 6.427], [5.627, 4.313, 5.799], [6.888, 3.154, 7.684], [10.465, 2.609, 12.082], [9.786, 10.264, 6.325], [10.114, 6.482, 6.703], [3.222, 9.884, 6.645], [6.782, 3.162, 6.056], [0.858, 7.419, 13.484], [10.009, 9.559, 16.905], [4.653, 4.762, 7.065], [9.652, 3.538, 6.34], [5.608, 6.042, 10.611], [1.757, 9.466, 10.01], [3.261, 10.345, 8.197], [4.399, 1.966, 12.395], [4.959, 6.021, 12.124], [2.456, 7.998, 9.926], [4.057, 10.032, 11.951], [1.799, 6.474, 12.544], [9.175, 4.836, 8.962], [6.327, 1.685, 5.565], [5.993, 0.391, 6.493], [6.444, 9.628, 10.64], [0.312, 1.324, 13.034], [0.166, 2.249, 6.198], [3.303, 5.57, 6.64], [1.045, 4.995, 12.452], [5.41, 5.811, 8.031], [2.508, 6.942, 7.057], [10.494, 1.786, 14.556], [7.436, 4.411, 13.205], [7.703, 8.808, 9.765], [2.224, 7.022, 8.65], [3.272, 8.268, 6.565], [9.987, 6.098, 8.295], [8.67, 9.215, 6.856], [1.891, 0.118, 6.024], [8.652, 8.206, 10.905], [4.352, 3.371, 7.901], [4.437, 4.419, 11.882], [10.084, 5.055, 5.893], [0.534, 0.724, 6.727], [9.974, 4.428, 10.296], [1.067, 7.062, 6.346], [1.998, 1.041, 12.976], [8.878, 4.78, 12.571], [8.748, 9.251, 8.477], [8.274, 3.358, 5.484], [9.363, 3.619, 7.923], [5.638, 2.512, 8.49], [5.628, 2.652, 10.092], [5.286, 3.101, 11.608], [7.723, 3.907, 14.713], [10.242, 4.2, 11.861], [4.597, 10.316, 5.925], [0.81, 0.624, 8.357], [6.348, 6.304, 9.23], [3.236, 0.93, 11.919], [5.049, 8.94, 11.198], [2.168, 0.381, 9.247], [7.698, 5.417, 9.226], [5.336, 7.778, 12.322], [1.759, 7.129, 11.076], [0.557, 7.489, 18.898], [7.264, 8.877, 20.835], [5.406, 6.406, 18.759], [1.99, 0.796, 24.084], [1.904, 10.323, 20.33], [0.46, 6.188, 20.477], [3.739, 7.195, 24.515], [3.739, 10.002, 24.456], [7.238, 10.004, 24.464], [7.241, 1.945, 24.514], [3.74, 4.753, 24.461], [5.585, 1.262, 18.794], [7.068, 3.623, 20.864], [3.794, 6.219, 20.782], [8.98, 4.799, 22.508], [4.805, 5.154, 15.834], [8.988, 7.521, 22.7], [8.989, 0.799, 24.086], [5.488, 10.047, 22.502], [7.318, 3.218, 17.165], [7.971, 0.706, 16.205], [5.516, 10.361, 20.335], [0.158, 8.926, 20.578], [1.99, 6.047, 24.088], [9.001, 3.779, 19.139], [7.385, 6.968, 17.002], [8.978, 10.048, 22.502], [1.86, 1.159, 18.758], [7.237, 4.755, 24.469], [5.488, 4.799, 22.507], [5.491, 0.798, 24.088], [5.44, 3.79, 18.816], [5.461, 5.018, 20.448], [3.713, 8.918, 20.899], [3.739, 1.943, 24.514], [0.24, 3.384, 22.988], [0.26, 2.536, 19.108], [2.123, 4.976, 20.414], [1.987, 4.795, 22.506], [0.183, 2.829, 17.055], [3.741, 8.633, 22.985], [1.99, 2.268, 22.696], [5.49, 7.52, 22.702], [1.987, 10.044, 22.501], [3.794, 7.662, 19.348], [9.096, 5.267, 20.44], [0.237, 10.003, 24.454], [0.24, 7.195, 24.514], [3.581, 2.254, 16.909], [7.32, 0.964, 20.571], [0.24, 8.632, 22.984], [3.712, 0.869, 20.433], [7.24, 3.388, 22.991], [8.945, 10.279, 20.395], [7.241, 7.197, 24.516], [3.74, 3.384, 22.988], [9.072, 1.147, 18.556], [7.198, 2.532, 19.152], [0.241, 1.944, 24.513], [8.988, 6.049, 24.091], [5.492, 2.271, 22.702], [9.073, 6.953, 19.123], [7.131, 7.641, 19.072], [5.491, 6.048, 24.092], [8.99, 2.272, 22.7], [0.238, 4.753, 24.459], [7.204, 6.138, 20.52], [3.736, 2.317, 18.904], [3.776, 3.622, 20.813], [1.99, 7.518, 22.698], [0.36, 3.706, 20.86], [7.239, 8.638, 22.988], [9.673, 8.475, 12.671], [2.178, 4.834, 16.45], [0.348, 6.778, 16.999], [1.626, 0.601, 16.226], [5.471, 2.441, 15.286], [8.989, 2.633, 15.876], [5.384, 8.922, 18.889], [8.428, 8.014, 14.297], [8.061, 9.461, 18.506], [9.29, 7.605, 16.058], [6.3, 5.075, 17.163], [6.701, 3.161, 12.43], [6.302, 5.619, 13.168], [5.862, 7.592, 14.856], [2.14, 8.906, 18.81], [0.13, 0.974, 20.57], [3.408, 6.344, 12.938], [2.047, 3.696, 18.856]]}, "structure_after_r2SCAN": {"cell_angstrom": [10.5, 10.5, 30.0], "elements": "O Si O O O O O O O O O O O Si Si Si O O Si Si O O O O Si Si O Si Si O Si O Si O O O O Si O Si Si O O O Si O O O O O Si O O O O O O O Si O Si O Si O O Si Si Si Si O O O Hf O O Hf Hf O O O O O O O O O O O O Hf O O O Hf O Hf O O O O O O Hf O Hf O O Hf Hf Hf O O Hf O O O Hf Hf O O O O Hf O Hf Hf O Hf O Hf O Hf O O Hf Hf O O O Hf O O O Hf In Ba O Ba Ba In O O O In In O O Ba O O O O", "tags": "011001110001000011001101111100011001001110000010100101100001111000110011111211222221112122211112112122211122112122221122112121221122211222111212111111111111111111", "positions_angstrom": [[9.02, 7.674, 6.365], [8.949, 10.648, 17.271], [4.08, 8.278, 10.05], [6.569, 7.898, 8.975], [5.704, 0.952, 8.017], [10.245, 10.505, 12.484], [2.558, 6.532, 18.609], [2.767, 1.359, 10.389], [7.184, 9.766, 6.427], [5.627, 4.313, 5.799], [6.888, 3.154, 7.684], [10.571, 2.645, 12.031], [9.786, 10.264, 6.325], [10.114, 6.482, 6.703], [3.222, 9.884, 6.645], [6.782, 3.162, 6.056], [0.95, 7.427, 13.462], [10.216, 9.761, 16.756], [4.653, 4.762, 7.065], [9.652, 3.538, 6.34], [5.562, 6.004, 10.574], [1.766, 9.474, 10.014], [3.261, 10.345, 8.197], [4.538, 1.933, 12.355], [5.024, 6.033, 12.119], [2.482, 8.015, 9.903], [4.095, 10.022, 11.93], [1.881, 6.491, 12.512], [9.175, 4.836, 8.962], [6.327, 1.685, 5.565], [5.993, 0.391, 6.493], [6.466, 9.669, 10.59], [0.422, 1.355, 12.965], [0.166, 2.249, 6.198], [3.303, 5.57, 6.64], [1.152, 5.01, 12.39], [5.41, 5.811, 8.031], [2.508, 6.942, 7.057], [10.592, 1.799, 14.486], [7.565, 4.495, 13.136], [7.71, 8.817, 9.748], [2.224, 7.022, 8.65], [3.272, 8.268, 6.565], [9.987, 6.098, 8.295], [8.67, 9.215, 6.856], [1.891, 0.118, 6.024], [8.65, 8.213, 10.895], [4.352, 3.371, 7.901], [4.54, 4.404, 12.001], [10.084, 5.055, 5.893], [0.534, 0.724, 6.727], [10.039, 4.429, 10.248], [1.067, 7.062, 6.346], [2.11, 1.096, 12.959], [8.999, 4.853, 12.494], [8.748, 9.251, 8.477], [8.274, 3.358, 5.484], [9.363, 3.619, 7.923], [5.638, 2.512, 8.49], [5.691, 2.695, 10.088], [5.398, 3.114, 11.622], [7.886, 4.045, 14.65], [10.347, 4.229, 11.804], [4.597, 10.316, 5.925], [0.81, 0.624, 8.357], [6.348, 6.304, 9.23], [3.327, 0.948, 11.886], [5.082, 8.954, 11.142], [2.168, 0.381, 9.247], [7.698, 5.417, 9.226], [5.396, 7.79, 12.248], [1.793, 7.158, 11.061], [0.811, 7.68, 18.776], [7.507, 9.07, 20.705], [5.649, 6.593, 18.636], [2.236, 0.998, 23.952], [2.145, 10.515, 20.198], [0.707, 6.386, 20.36], [3.985, 7.397, 24.384], [3.985, 10.204, 24.325], [7.484, 10.206, 24.332], [7.487, 2.147, 24.383], [3.986, 4.955, 24.33], [5.824, 1.448, 18.667], [7.313, 3.821, 20.734], [4.042, 6.415, 20.67], [9.226, 5.001, 22.376], [5.037, 5.368, 15.726], [9.235, 7.722, 22.569], [9.235, 1.0, 23.955], [5.734, 10.249, 22.371], [7.566, 3.401, 17.073], [8.122, 0.876, 16.107], [5.766, 10.548, 20.201], [0.398, 9.122, 20.444], [2.236, 6.249, 23.957], [9.249, 3.975, 19.013], [7.642, 7.13, 16.9], [9.225, 10.25, 22.371], [2.104, 1.356, 18.641], [7.484, 4.957, 24.338], [5.735, 5.001, 22.376], [5.737, 1.0, 23.956], [5.678, 3.98, 18.69], [5.708, 5.211, 20.321], [3.957, 9.116, 20.771], [3.986, 2.145, 24.382], [0.486, 3.586, 22.857], [0.507, 2.733, 18.975], [2.364, 5.174, 20.286], [2.233, 4.997, 22.374], [0.428, 2.998, 16.918], [3.988, 8.835, 22.854], [2.236, 2.47, 22.565], [5.736, 7.722, 22.571], [2.233, 10.246, 22.369], [4.038, 7.85, 19.236], [9.347, 5.461, 20.313], [0.484, 10.204, 24.322], [0.487, 7.397, 24.382], [3.801, 2.469, 16.799], [7.574, 1.158, 20.446], [0.486, 8.834, 22.853], [3.956, 1.057, 20.304], [7.486, 3.59, 22.86], [9.189, 10.472, 20.268], [7.487, 7.398, 24.385], [3.986, 3.586, 22.856], [9.311, 1.333, 18.415], [7.443, 2.72, 19.035], [0.488, 2.146, 24.382], [9.234, 6.251, 23.96], [5.738, 2.472, 22.571], [9.326, 7.136, 18.997], [7.383, 7.816, 18.945], [5.737, 6.25, 23.96], [9.236, 2.474, 22.568], [0.485, 4.955, 24.328], [7.451, 6.333, 20.396], [3.971, 2.508, 18.797], [4.019, 3.816, 20.679], [2.236, 7.72, 22.567], [0.604, 3.906, 20.73], [7.485, 8.839, 22.857], [9.818, 8.513, 12.557], [2.442, 4.994, 16.317], [0.625, 7.0, 16.881], [1.862, 0.796, 16.114], [5.744, 2.52, 15.264], [9.201, 2.784, 15.779], [5.622, 9.114, 18.76], [8.61, 8.149, 14.219], [8.29, 9.646, 18.386], [9.535, 7.781, 15.956], [6.536, 5.25, 17.039], [6.829, 3.205, 12.415], [6.445, 5.702, 13.084], [6.13, 7.719, 14.727], [2.388, 9.106, 18.681], [0.365, 1.173, 20.436], [3.482, 6.372, 12.895], [2.28, 3.891, 18.728]]}, "run_times": ["melt and quench of 2 cells with the learned potential PET-MAD, 64 runs (162 atoms): 2,210 to 11,181 s each on 4 vCPUs (AMD EPYC, Intel Xeon).", "r²SCAN relaxation, 127 runs (162 atoms): 112 to 1,257 s each on 16 vCPUs (AMD EPYC, Intel Xeon).", "HSE06 single point, 4 runs (162 atoms): 539 to 985 s each on 16 vCPUs (AMD EPYC, Intel Xeon)."]}